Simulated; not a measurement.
{"formula": "AsAtO5", "space_group": "Cc", "property": "relaxed structure and formation energy", "method": {"name": "r²SCAN", "program": "our DFT code", "known_error": "On oxides and halides in our tests, it missed measured formation enthalpies by 0.07 eV per atom and volumes by 1% on average."}, "notes": ["The values with spin–orbit coupling rest on a further run, with no atom moved. All the others leave it out. In our tests on six compounds, our DFT code and VASP differed by 0.01 eV per atom on average in the coupling's effect on the formation energy.", "The hull is built from a list of measured and predicted phases of these elements, in the same method. Most of those were relaxed by a learned potential and then loosely by DFT, which in a few left the potential's cell as it was.", "A label such as O1 counts that element's sites, in the structure's order.", "Our list of phases has no other structure of this formula, so none was compared.", "Nearly all the compounds of At from which the hull is built are copies of like elements' compounds, so a missing competing phase is likelier than usual.", "Spin–orbit coupling, left out unless a result names it, is strong in At. In our r²SCAN tests it raised four astatides' formation energies by 0.2 eV per At atom, lowered KAtF₄'s by as much, and narrowed the astatides' gaps by up to 0.9 eV.", "Astatine has no stable isotope, so this crystal is radioactive.", "The gap in r²SCAN is typically 20 to 30% too narrow, by our tests.", "With spin–orbit coupling a gap in r²SCAN is usually too narrow, so it needn't be nearer the real one than the gap without."], "structure": {"cell": {"a": 8.119, "b": 7.506, "c": 8.101, "beta": 118.29}, "sites": [["As", "4a", 0, 0.1449, 0], ["At", "4a", 0.2454, 0.2505, 0.7455], ["O", "4a", 0.0303, 0.3377, 0.5362], ["O", "4a", 0.1139, 0.2795, 0.9217], ["O", "4a", 0.1581, 0.0244, 0.1841], ["O", "4a", 0.3428, 0.4773, 0.3172], ["O", "4a", 0.3892, 0.2187, 0.5801]], "relaxed_in": "r²SCAN", "before_relaxation": {"source": "a guess, made by putting other elements into another crystal's structure, with its cell estimated from like compounds, by learned potentials and a fit to DFT's volumes", "space_group": "Cc", "cell": {"a": 8.093, "b": 7.462, "c": 8.126, "beta": 117.72}, "sites": [["As", "4a", 0, 0.1478, 0], ["At", "4a", 0.2443, 0.2497, 0.7443], ["O", "4a", 0.0287, 0.3363, 0.5308], ["O", "4a", 0.1121, 0.288, 0.9221], ["O", "4a", 0.159, 0.0303, 0.1838], ["O", "4a", 0.3445, 0.4734, 0.3182], ["O", "4a", 0.3928, 0.2101, 0.5816]]}}, "values": {"formation_energy_eV_per_atom": -0.775, "energy_above_hull_meV_per_atom": 0, "band_gap_eV": 2.77, "gap_is_direct": true, "least_direct_gap_eV": 2.77, "density_g_per_cm3": 5.57, "volume_Å3_per_atom": 15.53, "magnetic_order": "none", "formation_energy_with_spin_orbit_eV_per_atom": -0.689, "band_gap_with_spin_orbit_eV": 2.11, "least_direct_gap_with_spin_orbit_eV": 2.13, "dimensions_of_bonding": 3, "is_polar": true, "nearest_neighbours_Å": {"As–O": 1.68, "At–O": 1.88}, "neighbours": {"As": "4 O (2 at 1.68, 1 at 1.69 and 1 at 1.70 Å) [AsO₄ tetrahedron, angles 106 to 115°]", "At": "6 O (1 at 1.88, 4 at 2.16 to 2.17 and 1 at 2.48 Å)", "O1": "2 At at 1.88 and 2.48 Å (144° apart)", "O2, O3, O4 and O5": "1 As at 1.68 to 1.70 Å and 1 At at 2.16 to 2.17 Å (As–O–At 136 to 141°)"}, "lowest_mixture_of_other_formulas": [{"formula": "At2O5", "space_group": "P2_1/c", "share_of_atoms": 0.5, "formation_energy_eV_per_atom": -0.33, "structure_is_by_analogy": true}, {"formula": "As2O5", "space_group": "P2_12_12_1", "share_of_atoms": 0.5, "formation_energy_eV_per_atom": -1.209, "structure_is_from": "the Materials Project"}], "energy_above_that_mixture_meV_per_atom": -6}, "notes_on_the_results": {"notes": ["DFT reaches this structure both by itself and after a learned potential has taken the relaxation's first steps. No distortion of lower symmetry was looked for, except any that an order of spins or orbitals brings, so the crystal may be unstable against one.", "Through its 4 O, As shares corners with 4 At. Through its 6 O, At shares corners with 4 As and 2 At (At–O–At 144°).", "The formation energy is relative to black As (not its usual form), solid At₂ (a calculated form, as the solid has never been made) and O₂ molecules.", "The relaxed crystal is itself among the listed phases, one built by analogy with a form of AsIO₅.", "No moments survive from a start with parallel spins.", "The band gap is direct, at Γ."]}, "run_times": {"relaxation_and_ground_state": ["The learned potential PET-MAD, first guess at the structure, which DFT may not use (14 atoms): 22 s on 4 vCPUs (Intel Xeon).", "Our DFT code, r²SCAN single point, 4 runs (14 atoms): from 21 s (36 k-points) to 1.9 min (45 k-points, spin-polarised) on 4 vCPUs (Intel Xeon), summing to 5.0 min.", "Our DFT code, r²SCAN relaxation (14 atoms, 45 k-points, 29 steps): 3.0 min on 16 vCPUs (Intel Xeon).", "Our DFT code, r²SCAN relaxation (14 atoms, 36 k-points, 6 steps): 1.7 min on 4 vCPUs (Intel Xeon).", "Our DFT code, r²SCAN single point with band energies (14 atoms, 45 k-points, bands at 89 k-points): 8 s on 16 vCPUs (AMD EPYC).", "Our DFT code, r²SCAN single point with band energies (14 atoms, 45 k-points, bands at 5 k-points): 30 s on 4 vCPUs (Intel Xeon).", "Our DFT code, r²SCAN+SOC single point with band energies, 2 runs (14 atoms, 36 k-points): 52 s (bands at 9 k-points) and 6.1 min (with a search for the band edges over many further k-points) on 16 vCPUs (Intel Xeon).", "Together these used 3.2 vCPU-hours."]}}